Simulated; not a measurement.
{"formula": "Ca2Ni9Ga", "space_group": "Cmmm", "property": "electric field gradients and quadrupole couplings", "method": {"name": "r²SCAN", "program": "our DFT code", "known_error": "In our tests on 74 crystals, none a known magnet or with a U, 83 quadrupole couplings lay typically 10% from the measured ones, but small ones can be far off, and in four salts with nearly degenerate d orbitals Fe's Mössbauer splittings were mostly 1.6 to 3 times too large."}, "notes": ["The gradients are for atoms at rest. Vzz is the tensor's principal value of largest size. A coupling is the size of eQVzz/h, for the isotope's tabulated quadrupole moment Q (Stone, IAEA, INDC(NDS)-0833, 2021). A site's number counts its element's sites in the structure's order.", "The gradient at Ni1, Ni2, Ni3 and Ni4 is less sure than the known error says. In our repeats of gradients over 0.3 × 10²¹ V/m² that passed our other checks, our DFT code's and VASP's sizes differed by over a quarter at 17 of 48 sites of Ni and 12 of 44 of Ir, against 4% of all others.", "The gradients are those of the magnetic state, whose order, uneven filling of the orbitals or slight distortion can give a site a gradient or an asymmetry that the structure's symmetry forbids. Where it makes a site's atoms differ, the largest is given. An NQR line leaves out the hyperfine field of that order, which would split it.", "The remaining notes are on the crystal's structure and ground state.", "r²SCAN can give a metal moments that are too large, or that the real one lacks, and can choose the wrong order."], "caution": "Some of these results are doubtful; see the notes after them.", "structure": {"cell": {"a": 4.897, "b": 8.52, "c": 7.842}, "sites": [["Ca", "4k", 0, 0, 0.2378], ["Ni", "2b", 0.5, 0, 0], ["Ni", "4e", 0.25, 0.25, 0], ["Ni", "4f", 0.25, 0.25, 0.5], ["Ni", "8n", 0, 0.3294, 0.2481], ["Ga", "2c", 0.5, 0, 0.5]], "relaxed_in": "r²SCAN", "starting_structure": "a calculated one, made by putting other elements into a structure from the Materials Project or the Crystallography Open Database and relaxing it with the learned potential PET-OMat"}, "values": {"sites": {"Ca": {"Vzz_1e21_V_per_m2": 2.79, "asymmetry": 0.27, "isotope": "43Ca", "quadrupole_coupling_size_MHz": 2.75, "highest_NQR_line_MHz": 0.586}, "Ni1": {"Vzz_1e21_V_per_m2": -1.42, "asymmetry": 0.03, "isotope": "61Ni", "quadrupole_coupling_size_MHz": 5.55, "highest_NQR_line_MHz": 2.78}, "Ni2": {"Vzz_1e21_V_per_m2": -0.73, "asymmetry": 0.03, "isotope": "61Ni", "quadrupole_coupling_size_MHz": 2.85, "highest_NQR_line_MHz": 1.42}, "Ni3": {"Vzz_1e21_V_per_m2": 1.76, "asymmetry": 0.73, "isotope": "61Ni", "quadrupole_coupling_size_MHz": 6.9, "highest_NQR_line_MHz": 3.74}, "Ni4": {"Vzz_1e21_V_per_m2": 0.39, "asymmetry": 0.33, "isotope": "61Ni", "quadrupole_coupling_size_MHz": 1.54, "highest_NQR_line_MHz": 0.783}, "Ga": {"Vzz_1e21_V_per_m2": 9.25, "asymmetry": 0.74, "Vzz_axis": "along a", "isotope": "69Ga", "quadrupole_coupling_size_MHz": 38.2, "highest_NQR_line_MHz": 20.8}}}, "ground_state": {"method": "r²SCAN", "program": "our DFT code", "energy_above_hull_meV_per_atom": 7, "magnetic_order": "ferromagnetic", "kind_of_order_is_decided_in_this_method": false}, "notes_on_the_results": {"notes": ["By Löwdin's projections, Ga's p orbital along the axis of Vzz holds 0.81 electrons, and the two across it 0.96 each on average. These counts move charge from anions to cations, so they compare only between sites with like neighbours, and to about 0.03 electron. In our tests an imbalance of under 0.2 electron followed the gradient poorly.", "At Ca, Ni1, Ni2, Ni3 and Ni4, a coarser mesh of k-points may change the gradient by up to a quarter, or by 0.04 × 10²¹ V/m² where it is small.", "The remaining notes are on the crystal's structure and ground state.", "The magnetic order is undecided, since the lowest states are too close to rank with confidence."]}, "run_times": {"this_property": ["Our DFT code, r²SCAN single point with electric field gradients, 2 runs (12 atoms, spin-polarised): 63 s (600 k-points) and 86 s (1,200 k-points) on 16 vCPUs (AMD EPYC).", "Our DFT code, r²SCAN single point (12 atoms, 600 k-points, spin-polarised): 57 s on 16 vCPUs (AMD EPYC).", "Together these used 55 vCPU-minutes."]}}